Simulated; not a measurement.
{"formula": "SrCa2Ag", "space_group": "Pnma", "property": "orbital make-up of the electronic states", "method": {"name": "r²SCAN, with Löwdin's projections of the states", "program": "our DFT code", "known_error": "In our tests on 61 crystals, our DFT code and VASP agreed within 0.05 eV on a centre and 1 point on a share nine times in ten, but another choice of orbitals often changes a share by 10 to 60% of itself, and typically moves a centre by 0.1 eV, or by 0.3 for an early metal's d and 0.7 for a metal's p."}, "notes": ["Our DFT code projects the states on free atoms' orbitals, made orthogonal by Löwdin's method, and our own script averages over energy, so counts and shares are approximate.", "A shell's centre is the mean energy of the middle 80% of its filled states, over all its element's atoms, and its marks are the means around their 10% and 90% points. Its count includes its share of the bonds, so a formally empty shell has one too.", "Energies are from the Fermi level, and states are counted down to −12 eV. A shell may have gaps between its marks, so its centre is a mean and needn't be a level. Weight in a distant band can pull a mark far out, and the centre too.", "Densities of states are of both spins, and are converged to about 5%, except beside narrow peaks and in dips. Those at the Fermi level are averaged over about 0.1 eV, so beside a steep edge they take in its tail.", "The rest of the states lies in shells that aren't named, such as most elements' outer s, or in no orbital, as between the atoms. Most metals' empty p shells aren't projected on, so their neighbours' counts and shares take in part of that weight.", "The empty d shells of Sr and Ca are projected on for the shares, and not for the counts.", "The d shells of Sr and Ca are wide enough to take in part of the neighbours' states, so their weight at the Fermi level can be too high."], "caution": "The crystal's structure or ground state is in some doubt; see the notes after the results.", "structure": {"cell": {"a": 8.26, "b": 10.332, "c": 6.898}, "sites": [["Sr", "4c", 0.0326, 0.25, 0.1292], ["Ca", "8d", 0.1732, 0.0629, 0.6524], ["Ag", "4c", 0.3823, 0.25, 0.9208]], "relaxed_in": "r²SCAN", "starting_structure": "a calculated one from the Alexandria database"}, "values": {"filled_shells": {"Ag 4d": {"electrons_per_atom": 9.9, "centre_eV": -5.01, "lower_mark_eV": -5.1, "upper_mark_eV": -4.9}}, "states_at_the_fermi_level_per_eV_per_atom": 0.76, "mean_states_per_eV_per_atom_in_ranges_from_the_fermi_level": {"−1.5 to 0 eV": 0.57, "−0.3 to 0 eV": 0.67, "0 to 0.3 eV": 0.74, "0 to 1.5 eV": 1.19}, "shares_at_the_fermi_level_percent": {"Ca 3d": 36, "Sr 4d": 27, "Ag 4d": 1, "the rest": 37}, "states_at_the_fermi_level_per_eV_per_atom_of_its_element": {"Sr 4d": 0.81, "Ca 3d": 0.54, "Ag 4d": 0.022}}, "ground_state": {"method": "r²SCAN", "program": "our DFT code", "energy_above_hull_meV_per_atom": 12, "magnetic_order": "ferromagnetic", "kind_of_order_is_decided_in_this_method": false}, "notes_on_the_results": {"notes": ["Within 1.5 eV of the Fermi level the density of states, per eV and atom and averaged over about 0.1 eV, is highest (1.55) at +1.15 eV. Within 1.5 eV of the Fermi level it is lowest (0.44) at −0.85 eV.", "The remaining notes are on the crystal's structure and ground state.", "The magnetic order is undecided, since a rougher run with opposed spins, which are slight within the atomic spheres, ended near or below parallel spins and wasn't followed up. DFT often gives a metal weak moments that the real one lacks, so this one's may not be real."]}, "run_times": {"this_property": ["Our DFT code, r²SCAN single point with density of states, 4 runs (16 atoms, 100 k-points, 560-point k-mesh for the density of states, spin-polarised): 3.0 to 9.9 min each on 16 vCPUs, summing to 21 min.", "Of these, the runs added for the analysis of the shells (methods run: r²SCAN) used 3.6 vCPU-hours.", "Of these, the runs added for the analysis of the Fermi level (methods run: r²SCAN) used 2.0 vCPU-hours.", "A calculation may also rest on runs that weren't added for it."]}}